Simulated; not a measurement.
{"formula": "KAl3(SO4)2(OH)6", "space_group": "R-3m", "property": "band gap under pressure", "method": {"name": "r²SCAN, from cells of slightly less and more volume with the shape and atoms relaxed, at 0 K", "program": "dft", "known_error": "In our tests of r²SCAN on nine mostly stiff crystals without moments, the gap's dE/d ln V was on average 1.0 eV from the measured one and its dE/dP 7 meV per GPa, though a soft crystal's error per GPa can be many times that."}, "notes": ["The remaining notes are on the crystal's structure and ground state.", "The gap in r²SCAN is typically 20 to 30% too narrow, by our tests."], "structure": {"cell": {"a": 6.993, "c": 17.244}, "sites": [["K", "3a", 0, 0, 0], ["Al", "9d", 0.5, 0, 0.5], ["H", "18h", 0.1372, 0.8628, 0.5537], ["S", "6c", 0, 0, 0.3035], ["O", "6c", 0, 0, 0.388], ["O", "18h", 0.1153, 0.8847, 0.726], ["O", "18h", 0.1261, 0.8739, 0.1403]], "relaxed_in": "r²SCAN", "starting_structure": "a measured one from the Crystallography Open Database"}, "values": {"gap_slope_with_pressure_meV_per_GPa": 101, "gap_slope_with_log_volume_eV": -5.57, "least_direct_gap_slope_with_log_volume_eV": -5.43, "hydrostatic_bulk_modulus_GPa": 55.4}, "ground_state": {"method": "r²SCAN", "program": "dft", "energy_above_hull_meV_per_atom": 0, "band_gap_eV": 6.52, "magnetic_order": "none"}, "notes_on_the_results": {"notes": ["With 2% less and more volume (steps of 0.02 in ln V), and the shape and atoms relaxed, the pressure changes by +1.20 and −1.01 GPa, which is a bulk modulus of 55.4 GPa. Each 1% of volume changes a by 0.16% and c by 0.68%.", "The r²SCAN gap changes by +114 meV when squeezed and by −109 meV when stretched, so dE/d ln V is −5.57 eV and dE/dP is 100.5 meV per GPa.", "The least direct gap changes by +112 meV when squeezed and by −105 meV when stretched, so its dE/d ln V is −5.43 eV and its dE/dP is 98.0 meV per GPa."]}, "run_times": {"this_property": ["r²SCAN relaxation in a fixed cell, 3 runs (26 atoms, 196 k-points): from 10 s (6 steps) to 17 s (7 steps) on 16 vCPUs (AMD EPYC), summing to 38 s.", "r²SCAN relaxation in a fixed cell, 2 runs (26 atoms, 196 k-points): 11 s (5 steps) and 13 s (4 steps) on 16 vCPUs (AMD EPYC).", "r²SCAN single point with band energies, 3 runs (26 atoms, 50 k-points): from 10 s (bands at 14 k-points) to 14 s (bands at 28 k-points) on 4 vCPUs (AMD EPYC), summing to 37 s.", "Together these used 19 vCPU-minutes."]}}